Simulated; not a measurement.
{"formula": "Co2NiPd", "space_group": "P4/nmm", "property": "band gap", "method": {"name": "HSE06, without phonons or spin–orbit coupling", "program": "dft", "known_error": "In our tests HSE06 closed several narrow gaps, of up to 0.3 eV, and an optical one of 0.75 eV. A zero can also be false where the real crystal has a lower symmetry."}, "notes": ["The remaining notes are on the crystal's structure and ground state.", "r²SCAN puts the magnetic metals Cr, Fe and Co too low in energy beside many of their compounds, so one that has been made can seem unstable, most of all where that element is among its competing phases.", "r²SCAN can give a metal moments that are too large, or that the real one lacks, and can choose the wrong order."], "values": {"band_gap_eV": 0.0}, "structure": {"origin_choice": 2, "cell": {"a": 2.572, "c": 14.329}, "sites": [["Co", "2c", 0.25, 0.25, 0.0565], ["Co", "2c", 0.25, 0.25, 0.2922], ["Ni", "2c", 0.25, 0.25, 0.826], ["Pd", "2c", 0.25, 0.25, 0.5759]], "relaxed_in": "r²SCAN", "starting_structure": "a calculated one from the Alexandria database"}, "ground_state": {"method": "r²SCAN", "program": "dft", "energy_above_hull_meV_per_atom": 64, "band_gap_eV": 0.0, "magnetic_order": "ferromagnetic"}, "notes_on_the_results": {"notes": ["Neither spin has a gap at the Fermi level in HSE06."]}, "run_times": {"this_property": ["HSE06 single point with band energies (8 atoms, 162 k-points, bands at 11 k-points, spin-polarised): 38 s on 16 vCPUs (AMD EPYC).", "HSE06 single point (8 atoms, 162 k-points, spin-polarised): 27 s on 16 vCPUs (AMD EPYC).", "Together these used 17 vCPU-minutes."]}}